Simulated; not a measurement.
{"step": "CH2CCH* → CHCCH* + H*", "face": "tetragonal MoSi₂(110)", "about": "Part of a network of reactions for the thermal atomic layer deposition of MoSi2 on itself. The slab was cut from the crystal at rev-vdW-DF2's lattice (a = 3.215, c = 7.867 Å), and is 6.8 Å thick, with its lowest 50% of atoms held and Mo and Si outermost. In rev-vdW-DF2 its surface energy is 8% above that of the lowest face that was tried, (112), at chemical potentials midway between those of the film's equilibria with its two neighbouring solids. In rev-vdW-DF2's tests of this slab with Cl, CO and an adatom, a finer k-mesh than the energies' moved an energy of adsorption by up to 0.005 eV (0.2%), a wider cell (where the site was the same) by 0.007 eV (0.3%), and more held layers by 0.04 eV (2.1%), where the percentages are of those energies' mean size. The film is taken to be this form of the crystal, though it may grow in another, or be amorphous.", "method": "Plane-wave PAW DFT in our DFT code. rev-vdW-DF2 made the structures and vibrations, from starts that learned potentials proposed, and r²SCAN+rVV10, optB88-vdW and RPBE are single points on those structures. optB88-vdW is close kin to rev-vdW-DF2, so their agreement shows little, and RPBE has no dispersion, so it binds large fragments too weakly. A star marks what is adsorbed. Each fragment is alone in its cell on a clean face, where a film that grows is crowded and rough. Energies are electronic, with no zero-point energy unless they say so. The slab is Mo28Si56, with its lowest 42 atoms held, in a cell of 1.25 nm² by 22.5 Å, with a dipole correction. Its k-mesh is 2×2 shifted for structures and 3×3 for energies, which are extrapolated from a Gaussian smearing of 0.2 eV. Each energy had a search for lower electronic states. rev-vdW-DF2's also tested for a magnet, and the other methods have spin only where it found one. Wavenumbers are with the slab held still, so by the reduced mass the stretch of a bond to one of its atoms is too low, by up to about half where that atom is much the lighter. Reactants and products are each at their lowest found, and apart, from runs that aren't among those timed here. Atoms count as bonded within 1.22 times the sum of their covalent radii plus 0.1 Å, and hollows of different stacking aren't told apart.", "search": "The learned potential PET-MAD began 18 scans and 40 guesses with the bonds half made, and refined the lowest, which it also tried at 24 other places. Another learned potential climbed from 32 copies of the lowest tops. DFT tried 2 of the lowest paths, and a lower one may exist. Moves between sites and conformers are taken to be faster than the step. One calculator jumped between all these structures, which is the likely cause of any warning on its trajectory's energy.", "known_errors": ["Against 15 barriers of small molecules on Ru, Rh, Ir and NiAl, derived from measurements (three are those of functionals that match molecular beams, one of them RPBE), the mean absolute error was 0.41 eV (46% of the mean size) in rev-vdW-DF2, 0.50 (55%) in r²SCAN+rVV10, 0.35 (39%) in optB88-vdW and 0.16 (18%) in RPBE. On average rev-vdW-DF2 put the 7 from the gas 0.56 eV (77%) too low, the 5 splittings on the surface 0.29 eV (31%) too low and the 3 recombinations 0.28 eV (22%) too high. In rev-vdW-DF2, 29 differences between them of over 0.2 eV (0.87 on average) were 58% off, and 86% had the right sign. So rev-vdW-DF2 missed our pass mark (0.2 eV and 25%, with differences under 50% off and 85% right in sign). RPBE met it. Trends between faces are barely tested. No measured case had a halogen, a precursor or a large ligand, or was on Mo or a silicide.", "A random 162 steps were searched again on PET-MAD alone, about three times as hard and from another seed. In rev-vdW-DF2 its top was over 0.1 eV lower (about 14% of a typical barrier) in 24, and that much higher in 11. Only 10 of the lower ones were converged saddles that lead to the products, and those were at most 0.5 eV lower.", "As a test of the program alone, VASP made r²SCAN+rVV10 single points on the same structures for 1099 steps of smaller fragments without spin. Its barriers differed from our DFT code's by a mean 0.004 eV (0.6% of their mean size), and by at most 0.03."], "outcome": "The top is a saddle that was converged on DFT's forces, with a negative curvature along its mode. DFT relaxations from its two sides gave the structures before and after it. Those could stop at 0.05 eV/Å, so either may be a shelf and no true minimum.", "top_above_the_reactants_eV": {"rev-vdW-DF2": 0.81, "r²SCAN+rVV10": 0.88, "optB88-vdW": 0.84, "RPBE": 0.87, "range": "0.07 eV, 8% of their mean size (0.07 eV without RPBE)"}, "reaction_energy_eV": {"rev-vdW-DF2": 0.28, "r²SCAN+rVV10": 0.34, "optB88-vdW": 0.24, "RPBE": 0.36, "range": "0.12 eV, 39% of their mean size (0.10 eV without RPBE)", "signs": "agree"}, "rates": {"about": "By transition-state theory, at kT/h over the highest in free energy of the top and the two sides, with no tunnelling, diffusion or count of equivalent paths. Where two fragments meet, a constant is per site, and is to be multiplied by both coverages. The adsorbate's atoms vibrate harmonically on a rigid slab, with imaginary modes and those under 50 cm⁻¹ raised to that, which understates the entropy of what is loosely bound.", "°C": [200, 300, 400], "forward": {"rev-vdW-DF2_zero_point_change_to_the_top_eV": -0.14, "rev-vdW-DF2_prefactor_over_the_top_at_300_°C_per_s": "4.8e+12", "log10_rate_constant_per_s": {"rev-vdW-DF2": [5.5, 6.8, 7.7], "r²SCAN+rVV10": [4.8, 6.2, 7.2], "optB88-vdW": [5.2, 6.5, 7.5], "RPBE": [4.9, 6.3, 7.3], "range": [0.7, 0.6, 0.5], "range_without_RPBE": [0.7, 0.6, 0.5]}}, "backward": {"rev-vdW-DF2_zero_point_change_to_the_top_eV": 0.02, "rev-vdW-DF2_prefactor_over_the_top_at_300_°C_per_s": "3.5e+12", "log10_rate_constant_per_s": {"rev-vdW-DF2": [6.6, 7.7, 8.4], "r²SCAN+rVV10": [6.6, 7.6, 8.3], "optB88-vdW": [5.9, 7.1, 7.9], "RPBE": [7.0, 7.9, 8.6], "range": [1.1, 0.8, 0.7], "range_without_RPBE": [0.7, 0.6, 0.5]}}}, "in_rev-vdW-DF2": {"apart": {"CH2CCH*": "C to 1 Mo and 1 Si (×2); C to 1 Mo", "CHCCH*": "C to 1 Mo and 1 Si (×3)", "H*": "H to 1 Mo"}, "along_the_path": {"before": {"eV_against_the_top_on_the_structures_mesh": -0.5, "parting_C4–H6_Å": 1.1, "bonded": "C to 1 Mo and 1 Si (×2); C to 1 Si"}, "top": {"eV_against_the_top_on_the_structures_mesh": 0.0, "parting_C4–H6_Å": 1.56, "bonded": "C to 1 Mo and 1 Si (×3); H to 1 Mo"}, "after": {"eV_against_the_top_on_the_structures_mesh": -0.46, "parting_C4–H6_Å": 2.63, "bonded": "C to 1 Mo and 1 Si (×3); H to 1 Mo and 1 Si"}}, "at_the_top": {"bonds_to_the_slab_Å": {"C1–Si(s)": [1.87], "C1–Mo(s)": [2.35], "C3–Si(s)": [1.89], "C3–Mo(s)": [2.22], "C4–Si(s)": [1.93], "C4–Mo(s)": [2.34], "H6–Mo(s)": [1.78]}, "own_bonds_Å": {"C1–H2": 1.1, "C1–C3": 1.43, "C3–C4": 1.45, "C4–H5": 1.1}, "bader_charge_e": -2.39, "bader_charges_e": {"C1": -0.86, "H2": 0.04, "C3": -0.79, "C4": -0.71, "H5": 0.06, "H6": -0.14}, "work_function_eV": {"clean": 4.45, "with_it": 4.29}, "d_band_centre_of_the_bonded_atoms_when_clean_eV": -0.11, "largest_move_of_a_slab_atom_Å": 0.49, "wavenumbers_cm-1": "814i 305 356 387 491 537 581 655 672 738 991 1031 1076 1126 1280 1714 2992 3028", "structure_Å": "C1 0.00 0.00 1.59; H2 0.64 0.30 2.42; C3 -1.38 0.36 1.49; C4 -1.86 1.67 1.85; H5 -1.76 2.08 2.87; H6 -0.59 2.55 1.58; Si(s) 0.54 -1.04 0.13; Mo(s) -0.40 1.71 0.02; Si(s) -2.25 -0.46 0.03; Si(s) -3.12 2.15 0.48"}}, "run_times": ["a search for a fragment's poses with the learned potential PET-MAD (90 atoms): 561 s on 16 vCPUs (Intel Xeon).", "a search for a step's saddles with the learned potential PET-MAD (90 atoms): 483 s on 16 vCPUs (AMD EPYC).", "rev-vdW-DF2 search for a saddle and its ends in our DFT code, with the learned potential PET-MAD choosing the steps (90 atoms): 548 s on 16 vCPUs (Intel Xeon).", "rev-vdW-DF2 relaxation of a slab in our DFT code (84 atoms): 23 s on 16 vCPUs (AMD EPYC).", "rev-vdW-DF2 single point on a slab in our DFT code, with a search for lower electronic states, 3 runs (84 to 90 atoms): 35 to 324 s each on 16 vCPUs (AMD EPYC, Intel Xeon).", "r²SCAN+rVV10 single point on a slab in our DFT code, with a search for lower electronic states, 2 runs (84 to 90 atoms): 110 to 251 s each on 16 vCPUs (AMD EPYC, Intel Xeon).", "optB88-vdW single point on a slab in our DFT code, with a search for lower electronic states, 2 runs (84 to 90 atoms): 54 to 63 s each on 16 vCPUs (AMD EPYC, Intel Xeon).", "RPBE single point on a slab in our DFT code, with a search for lower electronic states, 2 runs (84 to 90 atoms): 26 to 101 s each on 16 vCPUs (AMD EPYC, Intel Xeon).", "searches for saddles and their ends with a learned potential, and not DFT (90 atoms): 25 s on one shared H100.", "rev-vdW-DF2 force constants of an adsorbate by finite differences in our DFT code (90 atoms): 636 s on 16 vCPUs (Intel Xeon)."]}